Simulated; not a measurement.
{"formula": "CaAg8Zn4", "space_group": "I4/mmm", "property": "optical response and colour of a metal", "method": {"name": "r²SCAN", "program": "dft", "known_error": "In our tests on 21 metals, its reflectance near 633 nm missed the measured one by 4 percentage points in the median, but by 19 to 28 in copper, TiN and AuAl₂, and in an earlier test by 38 in VN."}, "notes": ["The spectrum is that of independent particles, without local fields or spin–orbit coupling. The free electrons' damping isn't calculated, but taken as 0.1 eV. The transitions between bands are smeared by 0.1 eV, and their lifetimes, which would smooth peaks and dips, are left out.", "A reflectance is a flat surface's at normal incidence, and the colour is that of its mirror reflection in daylight. They and ε are means over polarisations. The film is free-standing and has that mean ε, and the sunlight is AM1.5G. The sphere is far smaller than the wavelength, and a value for a range is a mean over photon energy.", "r²SCAN puts the filled d bands of Ag too high, so any transitions from them begin too low, in a true metal by some tenths of an eV.", "The lowest plasmon is taken as the first energy at which ε₁ rises through zero with an ε₂ under 2, or under 5 if that zero is sharp. The strongest peak of energy loss can lie far higher."], "structure": {"cell": {"a": 9.328, "c": 5.196}, "sites": [["Ca", "2a", 0, 0, 0], ["Ag", "8i", 0.3487, 0, 0], ["Ag", "8j", 0.2818, 0.5, 0], ["Zn", "8f", 0.25, 0.25, 0.25]], "relaxed_in": "r²SCAN", "starting_structure": "a calculated one from the Open Quantum Materials Database"}, "values": {"unscreened_plasma_energy_of_free_electrons_eV": 6.66, "least_unscreened_plasma_energy_over_polarisations_eV": 6.56, "polarisation_of_plasmon_and_onset": "none, as they are those of the mean ε", "lowest_plasmon_eV": 7.6, "interband_onset_eV": null, "reflectance_percent": {"450 nm": 78, "550 nm": 81, "633 nm": 81, "650 nm": 82}, "permittivity_at_633_nm": {"ε1": -20, "ε2": 11}, "interband_ε2": {"0.5 eV": 99, "0.75 eV": 48, "1 eV": 27, "1.25 eV": 30, "1.5 eV": 20, "2 eV": 10, "3 eV": 3.5, "5 eV": 4.4}, "plasmonic_quality_−ε1/ε2_at_633_nm": 1.8, "colour_CIELAB": {"L*": 92, "a*": -1, "b*": 2, "C*": 2}, "sunlight_absorbed_by_an_opaque_piece_percent": 18, "daylight_through_a_10_nm_film_percent": 32, "width_of_hyperbolic_range_eV": 0.0, "absorption_of_a_small_sphere_in_water_um2_per_um3": {"400 to 700 nm": 19, "700 to 1350 nm": 2.4}, "mean_interband_ε2_from_800_to_2500_nm": 40}, "ground_state": {"method": "r²SCAN", "program": "dft", "energy_above_hull_meV_per_atom": 0, "magnetic_order": "none"}, "notes_on_the_results": {"notes": ["The free electrons' plasma energy is 6.66 eV (6.6 across c and 6.8 along c). With the transitions between bands, the lowest plasmon lies at 7.60 eV, where the mean ε₁ rises through zero and ε₂, with the free electrons' part, is 1.6. By axis, the lowest plasmons are: 7.63 eV across c and 7.56 eV (a zero at 4.00 eV is too damped) along c.", "Up to 8 eV, the mean ε₂ of the transitions between bands has a local peak of 5.1 at 4.4 eV. It is already over 1 at 0.3 eV, the lowest energy that is looked at, so no onset is given. A clear window, in which it stays under 1 just above the plasmon, is looked for only where the plasmon lies under 5 eV.", "At 633 nm, depending on the polarisation, it reflects 81% across c and 83% along c, a contrast of 3 points by the unrounded values.", "Between 0.5 and 5 eV, a small sphere of it in water absorbs with its most prominent peak at 3.52 eV, where its cross-section for each volume is 152 μm² per μm³ and ε is −3.1 + 2.3i for the polarisation that absorbs most. The sphere's plasmon needs ε₁ near −3.5 and a small ε₂.", "From 4.00 eV to 4.31 eV, ε₁ is negative for one polarisation and positive for another. But to count as hyperbolic it has to be larger in size than ε₂ in both, and no such range is 0.05 eV wide. Within that stretch it comes nearest at 4.16 eV, where ε is −0.82 + 4.2i across c and 0.64 + 4.5i along c."]}, "run_times": {"this_property": ["r²SCAN single point with independent-particle optics (13 atoms, 320 k-points, 80-point k-mesh for the optics, 180 bands, k·p interpolation between the k-points): 1.7 min on 4 vCPUs (AMD EPYC)."]}}